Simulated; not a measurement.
{"what": "The passage of one Li atom through monolayer 1T-PtSe₂ with one Pt vacancy.", "series": ["Metals through monolayer 1T-PtSe₂ with one Pt vacancy (the metal changes)", "Li through openings in monolayer 1T-PtSe₂ (the opening changes)", "Li through sheets with one metal vacancy (the sheet changes)"], "method": "Plane-wave PAW DFT in our DFT code, with a smooth cutoff about 570 eV, Gaussian smearing of 0.01 eV, a dipole correction and a search for lower electronic states at each minimum and top. Structures, and every value that names no other method, are from r²SCAN+rVV10 on Γ alone, at its own lattice constant. The values of HSE06+rVV10, rev-vdW-DF2, RPBE are single points at those structures, and not their own minima or saddles. HSE06's rVV10 has our DFT code's own fitted damping. RPBE has no dispersion. Each value under energies includes the change that r²SCAN+rVV10 gave on a Γ-centred 3×3 k-mesh. The periodic cell is neutral, with one guest, and the sheet free-standing, with no substrate, metal film or field. Energies are static, with no zero-point or thermal terms, and with collinear spin and no spin–orbit coupling.", "search": "The learned potential PET-MAD-S 1.6 proposed the structures: it dropped the atom on up to ten spots of each face (or of one, where they're alike) and put it at 16 random places in the sheet, all within 2.7 Å of the defect's middle, and relaxed 4 ways through, of which 1 had its minima relaxed in DFT. The minima and tops given here were then relaxed in r²SCAN+rVV10, with every atom free and the cell fixed, the tops by a climbing elastic band. The atom was also dropped into the widest channel, and straight over the potential's best landing, in r²SCAN+rVV10 itself. The path is the lowest over all those hops, which may be joined through copies by symmetry. Hops that looked far lower than the highest weren't climbed. No path was tried on which the atom stays behind in place of one of the sheet's, so a lower route may exist. In the empty opening one Se has moved into the Pt site. If no minimum had that Se back and the guest on that site, one was started so.", "lab_check": "The barriers are unchecked, as we found no measured one for a metal's passage through a known opening. Against related measurements, mostly on supported sheets or bulk crystals, r²SCAN+rVV10 missed two of our marks. Taking a top under the free atom's energy plus 0.3 eV as passable, it gave 4 of 5 reported outcomes (3 of them inferred with DFT's help), but not the only one that was blocked, Au at bilayer silica. For K on graphene it gave a binding 46% (0.46 eV) stronger, and a height just over 7% lower, than those on graphite, against marks of 25% and 7%. It met our marks on 6 bond lengths in graphene's holes (1.2% off on average; 4 are EXAFS fits of N-doped carbon powders) and on adatoms' sites and magnetism (5 of 6 right, but not Co's site).", "known_errors": "The search can miss a lower path or minimum. A second one, with other random starts and twice the effort, moved 5 of 58 random cases' barriers by over 0.1 eV: one down by 0.4 eV (53%), and four up by 8 to 14%. Another learned potential led DFT to a barrier over 0.1 eV lower in 2 of 27 (by 4 to 5%), and to such a deeper minimum in 1 of 28 (by 7% of its binding). Cells about twice as large moved 10 barriers by 0.05 eV on average (1.5% of their mean, but 45% of the smallest), and their binding energies by up to 7%, though the cases that depend most on the k-mesh weren't among them. In 4 cases VASP, on the same structures, differed by up to 0.02 eV in the barrier (at most 8%) and up to 0.13 eV in the binding energy (29% of that one).", "definitions": "A minimum counts if the guest has pulled none of the sheet's atoms from its place and lies within 3.5 Å of the defect's axis, or else only where no other was found. A landing is the lowest such one that an atom dropped from that side relaxed into, which can lie within the sheet, or at which the proposed paths stopped at over 1.8 Å from the middle on that side, if the way from there has the same top. A barrier is the path's top over that landing, so it leaves out the energy to get away again afterwards. The binding energy is the free atom's and the empty sheet's, less that of the deepest minimum that counts, which needn't lie on the path. A height is over the sheet's middle plane, as that lies about the atom. The solid metal is bcc Li. Here the atoms also count as in their places if all are within 1 Å of their sites in the perfect lattice, though moves and changed bonds count from the rebuilt empty opening.", "empty_sheet": {"cell": "Se32Pt15", "unstrained_lattice_constant_A": 3.684, "faces_are_alike": false, "widest_straight_channel_radius_to_the_nuclei_A": 1.81, "cell_moment_muB": {"r²SCAN+rVV10": 0.0, "HSE06+rVV10": 0.0, "rev-vdW-DF2": 0.0, "RPBE": 0.0}, "highest_filled_and_lowest_empty_level_from_the_upper_vacuum_eV": {"r²SCAN+rVV10": [-5.44, -4.6], "HSE06+rVV10": [-5.63, -4.49]}, "about": "This is the lowest form that was found from starts near the plain cut. One whose atoms have hopped to other sites could be lower.", "largest_move_as_the_opening_relaxed_A": 2.25, "rebuilt": "Its lowest form that was found, which is used here, has moved one Se from a height of -1.3 to -0.2 Å."}, "free_atom_moment_muB": {"r²SCAN+rVV10": 1.0, "HSE06+rVV10": 1.0, "rev-vdW-DF2": 1.0, "RPBE": 1.0}, "outcome": "A trap lies on the path, out of which the atom has to climb about 1.3 eV in r²SCAN+rVV10, more than the barrier from above.", "energies": {"barrier_from_above_eV": {"r²SCAN+rVV10": 0.54, "HSE06+rVV10": 0.46, "rev-vdW-DF2": 0.52, "RPBE": 0.54}, "barrier_from_below_eV": {"r²SCAN+rVV10": 0.88, "HSE06+rVV10": 0.79, "rev-vdW-DF2": 0.92, "RPBE": 0.92}, "binding_energy_eV": {"r²SCAN+rVV10": 3.38, "HSE06+rVV10": 3.02, "rev-vdW-DF2": 3.18, "RPBE": 3.0}, "top_over_the_free_atom_eV": {"r²SCAN+rVV10": -1.99, "HSE06+rVV10": -2.14, "rev-vdW-DF2": -1.74, "RPBE": -1.46}, "top_over_the_deepest_minimum_eV": {"r²SCAN+rVV10": 1.38, "HSE06+rVV10": 0.88, "rev-vdW-DF2": 1.44, "RPBE": 1.54}, "deepest_minimum_over_the_solid_metal_eV": {"r²SCAN+rVV10": -1.75}, "top_over_the_solid_metal_eV": {"r²SCAN+rVV10": -0.37}, "deepest_minimum_over_an_adatom_on_the_perfect_sheet_eV": {"r²SCAN+rVV10": -1.28, "HSE06+rVV10": -1.02, "rev-vdW-DF2": -1.17, "RPBE": -1.29}, "top_over_an_adatom_on_the_perfect_sheet_eV": {"r²SCAN+rVV10": 0.1, "HSE06+rVV10": -0.14, "rev-vdW-DF2": 0.28, "RPBE": 0.25}}, "agreement": {"barrier_from_above": "The 4 functionals span 0.08 eV (15% of r²SCAN+rVV10's value), and agree on the sign.", "binding_energy": "The 4 functionals span 0.38 eV (11% of r²SCAN+rVV10's value), and agree on the sign.", "top_over_the_free_atom": "The 4 functionals span 0.68 eV (34% of r²SCAN+rVV10's value), and agree on the sign."}, "landing_from_above": {"height_A": 2.66, "nearest_neighbours_A": {"Se": [2.5, 2.51, 2.55]}, "guest_hirshfeld_moment_muB": 0.01, "guest_bader_charge_e": 0.91, "largest_move_of_a_sheet_atom_A": 0.32, "cell_moment_muB": {"r²SCAN+rVV10": 1.0, "HSE06+rVV10": 1.0, "rev-vdW-DF2": 1.0, "RPBE": 1.0}, "highest_filled_and_lowest_empty_level_from_the_upper_vacuum_eV": {"r²SCAN+rVV10": [-4.66, -4.26], "HSE06+rVV10": [-5.04, -4.17]}}, "landing_from_below": {"height_A": -1.82, "nearest_neighbours_A": {"Pt": [2.61, 2.61]}, "guest_hirshfeld_moment_muB": 0.01, "guest_bader_charge_e": 0.91, "largest_move_of_a_sheet_atom_A": 0.14, "cell_moment_muB": {"r²SCAN+rVV10": 1.0, "HSE06+rVV10": 1.0, "rev-vdW-DF2": 1.0, "RPBE": 1.0}, "highest_filled_and_lowest_empty_level_from_the_upper_vacuum_eV": {"r²SCAN+rVV10": [-5.17, -4.63], "HSE06+rVV10": [-5.49, -4.5]}}, "deepest_minimum": {"height_A": 0.05, "nearest_neighbours_A": {"Se": [2.71, 2.74, 2.77, 2.78, 2.79, 2.79]}, "guest_hirshfeld_moment_muB": 0.02, "guest_bader_charge_e": 0.89, "sheet_bonds_opened": ["Se–Se from 2.60 to 3.76 Å", "Se–Se from 2.61 to 5.58 Å", "Se–Se from 2.68 to 4.05 Å", "Se–Se from 2.68 to 4.04 Å", "Se–Se from 2.60 to 3.80 Å"], "sheet_bonds_made": ["Pt–Se from 3.55 to 2.47 Å", "Pt–Se from 3.55 to 2.47 Å"], "largest_move_of_a_sheet_atom_A": 2.53, "cell_moment_muB": {"r²SCAN+rVV10": 1.0, "HSE06+rVV10": 1.0, "rev-vdW-DF2": 1.0, "RPBE": 1.0}, "highest_filled_and_lowest_empty_level_from_the_upper_vacuum_eV": {"r²SCAN+rVV10": [-5.72, -5.57], "HSE06+rVV10": [-5.98, -5.56]}}, "top_of_the_path": {"height_A": 0.02, "nearest_neighbours_A": {"Se": [2.21, 2.54, 2.55, 2.61], "Pt": [2.35, 2.36]}, "guest_hirshfeld_moment_muB": 0.01, "guest_bader_charge_e": 0.85, "largest_move_of_a_sheet_atom_A": 0.39, "cell_moment_muB": {"r²SCAN+rVV10": 1.0, "HSE06+rVV10": 1.0, "rev-vdW-DF2": 1.0, "RPBE": 1.0}, "highest_filled_and_lowest_empty_level_from_the_upper_vacuum_eV": {"r²SCAN+rVV10": [-5.47, -4.86], "HSE06+rVV10": [-5.79, -4.71]}, "energy_of_bending_the_sheet_alone_eV": 0.98}, "path": {"about": "From above to below, in r²SCAN+rVV10, without the finer mesh. Energies count from the landing from above, and the images' include the smearing's entropy.", "steps": [{"minimum_eV": 0.0, "height_A": 2.66, "nearest_neighbours_A": {"Se": [2.5, 2.51, 2.55]}}, {"hop": "climbed", "top_eV": 0.49, "images_height_A": [2.66, 2.48, 2.25, 1.99, 1.36, 0.87, 0.02, -1.5, -1.82], "images_eV": [0.0, -0.07, -0.58, -0.79, -0.23, 0.33, 0.49, -0.21, -0.3], "images_cell_moment_muB": [1.0, 1.0, 1.0, 1.0, 1.0, 1.0, 1.0, 1.0, 1.0], "its_dips_relaxed": [{"minimum_eV": -0.79, "height_A": 1.98, "nearest_neighbours_A": {"Se": [2.51, 2.51, 2.52, 2.52]}}]}, {"minimum_eV": -0.3, "height_A": -1.82, "nearest_neighbours_A": {"Pt": [2.61, 2.61]}}], "crosses_this_far_from_the_axis_A": 2.1}, "structures": {"about": "Cartesian positions in Å, from r²SCAN+rVV10, of the guest and of 24 of the sheet's atoms about its way.", "cell": [[14.737, 0.0, 0.0], [-7.368, 12.763, 0.0], [0.0, 0.0, 17.0]], "empty": ["Se 1.89 -1.15 1.36", "Se 0.00 -0.21 -0.15", "Pt -1.84 3.14 -0.05", "Se 0.00 2.02 1.21", "Se -1.96 1.08 -1.46", "Pt 1.82 -3.24 0.06", "Se 3.75 -4.32 1.33", "Se 1.82 -5.30 -1.30", "Pt 3.67 -0.04 -0.03", "Se 3.62 -2.17 -1.35", "Pt 1.84 3.14 -0.05", "Se 3.67 2.09 1.30", "Se 1.96 1.08 -1.46", "Se 0.00 4.22 -1.39", "Se -5.50 -1.11 1.29", "Se -3.75 -4.32 1.33", "Pt -3.67 -0.04 -0.03", "Se -1.89 -1.15 1.36", "Se -3.62 -2.17 -1.35", "Se -3.67 2.09 1.30", "Pt 0.00 -6.42 0.01", "Pt -1.82 -3.24 0.06", "Se 0.00 -4.28 1.34", "Se -1.82 -5.30 -1.30"], "landing_from_above": ["Li 0.00 -2.13 2.66", "Se 1.94 -1.20 1.36", "Se 0.01 -0.18 -0.27", "Pt -1.83 3.17 -0.02", "Se 0.00 2.28 1.40", "Se -1.88 1.08 -1.41", "Pt 1.86 -3.27 0.03", "Se 3.78 -4.34 1.34", "Se 1.82 -5.33 -1.34", "Pt 3.68 -0.03 -0.04", "Se 3.63 -2.18 -1.36", "Pt 1.84 3.16 -0.02", "Se 3.68 2.09 1.30", "Se 1.90 1.09 -1.42", "Se 0.00 4.23 -1.35", "Se -5.50 -1.10 1.27", "Se -3.82 -4.37 1.38", "Pt -3.67 -0.04 -0.03", "Se -1.93 -1.19 1.37", "Se -3.62 -2.19 -1.34", "Se -3.68 2.09 1.30", "Pt 0.00 -6.45 -0.01", "Pt -1.85 -3.28 0.04", "Se 0.01 -4.30 1.31", "Se -1.83 -5.33 -1.31"], "landing_from_below": ["Li 0.00 -3.22 -1.81", "Se 1.90 -1.15 1.35", "Se 0.00 -0.21 -0.15", "Pt -1.84 3.13 -0.06", "Se 0.00 2.03 1.21", "Se -1.96 1.07 -1.47", "Pt 1.85 -3.21 0.03", "Se 3.85 -4.38 1.41", "Se 1.83 -5.30 -1.32", "Pt 3.68 -0.04 -0.03", "Se 3.65 -2.17 -1.34", "Pt 1.84 3.13 -0.06", "Se 3.68 2.09 1.29", "Se 1.96 1.07 -1.47", "Se 0.00 4.21 -1.39", "Se -5.51 -1.11 1.30", "Se -3.85 -4.38 1.41", "Pt -3.68 -0.04 -0.03", "Se -1.90 -1.15 1.35", "Se -3.65 -2.17 -1.34", "Se -3.68 2.09 1.29", "Pt 0.00 -6.40 0.00", "Pt -1.85 -3.21 0.03", "Se 0.00 -4.24 1.31", "Se -1.83 -5.30 -1.32"], "deepest_minimum": ["Li 0.00 -0.02 0.05", "Se 2.03 -1.16 1.45", "Se 0.01 -2.35 -1.49", "Pt -1.83 3.16 0.03", "Se -0.01 2.36 1.50", "Se -2.02 1.15 -1.43", "Pt 1.83 -3.16 -0.03", "Se 3.68 -4.24 1.32", "Se 1.84 -5.31 -1.35", "Pt 3.68 -0.01 -0.02", "Se 3.69 -2.12 -1.34", "Pt 1.81 3.13 0.01", "Se 3.68 2.10 1.33", "Se 2.03 1.15 -1.46", "Se -0.01 4.22 -1.31", "Se -5.53 -1.07 1.34", "Se -3.66 -4.24 1.33", "Pt -3.68 0.01 0.02", "Se -2.05 -1.16 1.48", "Se -3.68 -2.10 -1.33", "Se -3.69 2.12 1.34", "Pt 0.00 -6.36 -0.01", "Pt -1.81 -3.13 -0.01", "Se 0.01 -4.22 1.32", "Se -1.84 -5.30 -1.34"], "top_of_the_path": ["Li -0.01 -2.07 -0.01", "Se 1.99 -1.24 1.34", "Se 0.01 0.12 -0.33", "Pt -1.85 3.20 -0.01", "Se 0.00 2.34 1.43", "Se -1.93 1.16 -1.45", "Pt 1.97 -3.36 0.02", "Se 3.85 -4.38 1.42", "Se 1.86 -5.39 -1.35", "Pt 3.67 -0.04 -0.08", "Se 3.67 -2.21 -1.37", "Pt 1.85 3.20 -0.01", "Se 3.69 2.08 1.28", "Se 1.94 1.16 -1.46", "Se 0.00 4.26 -1.34", "Se -5.49 -1.08 1.25", "Se -3.87 -4.39 1.43", "Pt -3.67 -0.05 -0.08", "Se -1.99 -1.24 1.35", "Se -3.67 -2.21 -1.36", "Se -3.68 2.08 1.29", "Pt 0.00 -6.46 -0.04", "Pt -1.97 -3.37 0.03", "Se 0.00 -4.34 1.28", "Se -1.86 -5.39 -1.34"]}, "run_times": ["relaxation with r²SCAN+rVV10 in our DFT code (3 atoms): 9 s on 8 vCPUs (AMD EPYC).", "starting structures, relaxed by the learned potential PET-MAD-S 1.6 (47 atoms): 36 s on 4 vCPUs (AMD EPYC).", "r²SCAN+rVV10 relaxations in our DFT code, with searches for lower electronic states, 38 runs (47 to 48 atoms): 65 to 1,051 s each on 16 vCPUs (AMD EPYC, AMD EPYC 9755, Intel Xeon, Intel Xeon 6975P-C).", "a search for resting places and paths, by the learned potential PET-MAD-S 1.6 (48 atoms): 307 s on 8 vCPUs (Intel Xeon).", "r²SCAN+rVV10 climbing elastic band in our DFT code, with a search for lower electronic states at its top (48 atoms): 1,606 s on 16 vCPUs (AMD EPYC).", "single points in our DFT code, with searches for lower electronic states, by r²SCAN+rVV10, rev-vdW-DF2, RPBE, 6 runs (1 to 48 atoms): 57 to 3,870 s each on 16 vCPUs (AMD EPYC, AMD EPYC 9755, Intel Xeon).", "HSE06+rVV10 single point in our DFT code, started from r²SCAN+rVV10's, with searches for lower electronic states, 3 runs (48 atoms): 1,510 to 3,114 s each on 16 vCPUs (AMD EPYC, AMD EPYC 9755, Intel Xeon).", "HSE06+rVV10 single point in our DFT code, started from r²SCAN+rVV10's, with searches for lower electronic states, 2 runs (1 to 48 atoms): 13 to 87 s each on one H100.", "single points in our DFT code, with searches for lower electronic states, by r²SCAN+rVV10 (47 atoms): 202 s on 16 vCPUs (AMD EPYC).", "HSE06+rVV10 single point in our DFT code, started from r²SCAN+rVV10's, with searches for lower electronic states (47 atoms): 75 s on one H200.", "r²SCAN+rVV10 relaxation of the solid metal in our DFT code (1 atoms): 12 s on 8 vCPUs (AMD EPYC)."]}